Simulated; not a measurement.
{"formula": "Ga2TeS2", "space_group": "Cc", "property": "point defect", "of": {"defect": "Te vacancy"}, "method": {"name": "r²SCAN+rVV10 supercell at one k-point, searched from several starting structures in PBEsol, corrected for its size, and set against HSE06's band edges", "program": "VASP 6.6.1, with our DFT code for the band edges and the permittivity, and pydefect 0.10.1 for the correction", "known_error": "Seven anion vacancies' levels were 0.6 eV from measured ones on average; formation energies were 0.5 eV off for Schottky and Frenkel pairs, nearly all in halides, and a like calculation of neutral oxygen vacancies was 0.8 eV off."}, "notes": ["Charges from +2 to −4 were calculated, in a supercell of 50 atoms whose images lie 10.5 Å apart. There, at one mean-value k-point, away from Γ, VASP relaxed 19 defect structures with PBEsol, and then, with r²SCAN+rVV10, the best at each charge that the defect held. A relaxation stops, often at its first step in the second functional, once it is predicted to gain under 4 meV more in the first or 8 meV in the second, and that gain is counted. One that runs out of steps may have up to 50 meV left. The size correction (after Kumagai and Oba) uses a static permittivity of 9.4 to 14.1 by axis.", "The remaining notes are on the crystal's structure and ground state.", "The gap in r²SCAN+rVV10 is typically 20 to 30% too narrow, by our tests.", "With spin–orbit coupling a gap in r²SCAN+rVV10 is usually too narrow, so it needn't be nearer the real one than the gap without."], "caution": "Some of these results are doubtful; see the notes after them.", "values": {"host_band_gap_eV": 2.53, "stable_charges": [2, 0, -2], "further_charges_may_be_stable": true, "transition_levels": [{"charges": "+2/0", "above_valence_band_eV": 0.76, "below_conduction_band_eV": 1.77}, {"charges": "0/-2", "above_valence_band_eV": 1.63, "below_conduction_band_eV": 0.9}], "formation_energy_with_fermi_level_at_valence_band_top_eV": {"+2": 0.48, "+1": 1.99, "0": 1.99, "-1": 3.7, "-2": 5.25, "-3": 8.12, "-4": 11.13}, "formation_energy_with_fermi_level_in_mid_gap_eV": 1.99, "growth_for_these_energies": {"favours_the_defect": "most", "chemical_potentials_from_elements_at_0_K_eV": {"Te": -0.19}, "in_equilibrium_with": ["the phases into which the crystal would decompose, in its place", "solid Ga₂Te₃ from the Materials Project", "solid Ga₇Te₁₀ from the Materials Project"]}, "opposite_growth": {"chemical_potentials_from_elements_at_0_K_eV": {"Te": -0.05}, "in_equilibrium_with": ["the phases into which the crystal would decompose, in its place", "solid Ga₂Te₃ from the Materials Project", "solid Ga₂Te₅ from the Materials Project"], "adds_to_formation_energy_eV": 0.14}, "capture_of_a_carrier": {"charge_before": -2, "captures": "hole", "zero_phonon_line_eV": 1.55, "relaxation_energy_eV": 0.33, "mean_phonon_energy_meV": 27, "huang_rhys_factor": 12.2, "classical_barrier_to_nonradiative_capture_eV": 1.14, "emission_peak_if_radiative_eV": 1.22, "emission_width_at_300_K_eV": 0.32}}, "structure": {"cell": {"a": 11.956, "b": 6.483, "c": 7.385, "beta": 119.77}, "sites": [["Ga", "4a", 0, 0.0707, 0], ["Ga", "4a", 0.1481, 0.4065, 0.4809], ["Te", "4a", 0.3529, 0.3598, 0.0979], ["S", "4a", 0.0313, 0.4126, 0.1149], ["S", "4a", 0.1877, 0.0886, 0.6061]], "relaxed_in": "r²SCAN+rVV10", "starting_structure": "a calculated one from the Open Quantum Materials Database"}, "ground_state": {"method": "r²SCAN+rVV10", "program": "our DFT code", "energy_above_hull_meV_per_atom": 58, "magnetic_order": "none"}, "notes_on_the_results": {"notes": ["Aligned by the mean electrostatic potential, HSE06's valence-band top lies 0.32 eV below r²SCAN+rVV10's, and its conduction-band bottom 0.24 eV above r²SCAN+rVV10's, whose gap is 1.97 eV with the supercell's settings. These values leave out spin–orbit coupling, which narrows the ground state's gap by 0.11 eV. Unless it is said below, a deep level stays put while those edges move, so its depth changes by that edge's shift.", "The level (+2/0) takes more than one electron at once (negative U), and there the charge +1 lies 0.76 eV higher. The level (0/−2) takes more than one electron at once, but there the charge −1 lies 0.08 eV higher, so near that a negative U isn't shown.", "At a charge of +2, one Ga atom nearby moves 1.1 Å away from the site, and then has 3 S at 2.22 to 2.40 Å and 1 Te at 2.66 Å, while one other Ga atom moves 0.8 Å away from the site. At a charge of 0, its 3 nearest Ga (at first 2.60 to 2.63 Å away) move by up to 0.7 Å outwards and 0.5 Å inwards. At a charge of −2, one Ga atom nearby moves 1.1 Å towards the site, and then has 2 S at 2.40 to 2.53 Å, 2 Ga at 2.54 to 2.73 Å and 1 Te at 2.92 Å, while one other Ga atom moves 0.6 Å.", "These energies put the crystal 40 meV per atom above its competing phases of other formulas, so it is taken as level with them, which narrows the chemical potentials' range or fixes them.", "At a charge of −2 the defect can capture a hole from the valence-band top, which frees 1.55 eV. The atoms then move, by 3.0 amu^½ Å in mass-weighted distance, and give 0.33 eV to phonons, so the emission peaks at 1.22 eV. Of that relaxation, 0.09 eV is the correction for the cell's size, mostly for the ions' polarisation beyond it. The motion and its forces are only those within the cell. By the forces that set off that motion, the phonons' mean energy is 27 meV, and so the Huang–Rhys factor is 12. That makes the band 0.22 eV wide at half its height in the cold, and 0.32 eV at 300 K. The two states' parabolas cross 1.1 eV up, which is the classical barrier to capture without light. Any error in HSE06's gap passes into these energies. This capture is at the level (−1/−2), 1.55 eV above the valence-band top and 0.98 eV below the conduction-band bottom. That isn't among the levels above, since the state at a charge of −1 misses being stable by 0.08 eV where it comes nearest. In that state, with one unpaired electron and 57% of the atoms' spin on two Ga and one S, one Ga atom nearby moves 1.0 Å towards the site, and then has 2 S at 2.35 to 2.49 Å, 2 Ga at 2.74 to 2.85 Å and 1 Te at 2.81 Å, while one other Ga atom moves 0.5 Å towards the site. Stiff modes rule the phonons' mean energy, so the Huang–Rhys factor is a lower bound. In our tests in GaN, this method's emission peaks were 0.15 to 0.9 eV too low.", "The size correction reaches 3.5 eV, so the energy at a charge of −3 and −4 is less sure. Only the nearest neighbours are listed, so longer bonds may be left out. HSE06 often makes so wide a gap too narrow, by a few tenths of an eV or, in the widest, by over 2 eV, so levels may lie further from one edge or both than is given, and one just inside the true gap may be missed. The edges' error also passes into the formation energies of charged states, and of those with a shallow or localised carrier.", "The remaining notes are on the crystal's structure and ground state.", "The crystal lies 58 meV per atom above another structure of this formula, one from the Materials Project in space group I4_1md."]}, "run_times": {"this_property": ["Our DFT code, r²SCAN single point, 2 runs (10 atoms): 8 s (36 k-points) and 23 s (180 k-points) on 4 vCPUs (AMD EPYC).", "Our DFT code, r²SCAN single point with band energies (10 atoms, 36 k-points, bands at 90 k-points): 10 s on 16 vCPUs (AMD EPYC).", "Our DFT code, r²SCAN single point with band energies, 3 runs (10 atoms): from 8 s (36 k-points, bands at 5 k-points) to 23 s (100 k-points, bands at 4 k-points) on 4 vCPUs, summing to 42 s.", "Our DFT code, HSE06 single point with band energies (10 atoms, 36 k-points, bands at 1 k-point): 84 s on 16 vCPUs (Intel Xeon).", "Our DFT code, r²SCAN DFPT Γ-point phonons, permittivity and Born charges with their ground state (10 atoms, 60 k-points, further k-points of its own for the field's response): 44 s on 16 vCPUs (AMD EPYC).", "pydefect, finite-size charge corrections, 24 runs: 2 to 3 s each on 4 vCPUs, summing to 54 s.", "Its runs, timed or not, include those on the perfect crystal, and any on an element, but not those behind its hull of competing phases."]}}